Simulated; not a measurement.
{"title": "Further dissociation, on bare wurtzite ZnO(10-10): first InMe₃ dissociates at its bond to Me; and in this step the fragment gives Me to the face", "sort": "further dissociation", "process": "Steps of this sort occur in chemical vapour and atomic layer deposition. These molecules and this surface are one of many combinations that were calculated for comparison, and need not be a working process.", "equation": "InMe₂* → InMe* + Me*", "notation": "A star marks what is bound to the surface. Me is methyl.", "surface": "bare wurtzite ZnO(10-10), carrying the product of InMe₃ → InMe₂* + Me*. Its In atom is bonded to two O of the face's own", "molecules": ["InMe₃, trimethylindium (TMIn)"], "series": [{"series": "on several surfaces: first InMe₃ dissociates at its bond to Me; and in this step the fragment gives Me to the face", "what_changes": "the surface", "here": "bare wurtzite ZnO(10-10)"}, {"series": "on bare wurtzite ZnO(10-10): first MMe₃ dissociates at its bond to Me; and in this step the fragment gives Me to the face", "what_changes": "the central atom M", "here": "In"}, {"series": "on bare wurtzite ZnO(10-10): InMe₃ loses one Me after another, the first as it arrives from the gas", "what_changes": "the number of ligands already lost", "here": 1}], "method": {"slab": "The slab was cut from the bulk crystal, with 4 bilayers, of which the lowest 2 are held. Its back is bare and relaxed. The cell has r²SCAN+rVV10's own lattice constants. For this record DFT relaxed all but the 64 held atoms of the slab's 141 (InZn₆₄C₃H₉O₆₄), in a periodic cell of 12.90 by 10.39 Å at 90° (1.34 nm²) that is 27.5 Å high.", "dft": "Plane-wave PAW DFT in our DFT code, with a cutoff of 540 eV (around which the plane waves fade out), the Γ point alone, Gaussian smearing of 0.01 eV and a dipole correction. Structures were converged on r²SCAN+rVV10's own forces, to 0.03 eV/Å unless a doubt says otherwise, by our optimiser, in which a learned potential only chooses the next point. Each energy is then a single point with a search for lower electronic states, magnetic ones included. The values in HSE06-D3(BJ), rev-vdW-DF2 and RPBE are such single points on r²SCAN+rVV10's structures, and not those methods' own minima or saddles. RPBE has no dispersion term, so can put a state that dispersion binds, as it does a large adsorbed molecule, far too high.", "search": "Paths were searched with the potential PET-MAD (PET-MAD-S 1.6, learned from r²SCAN without spin), with D3(BJ) added. From 10 choices of reacting atoms it relaxed 224 poses with the bonds half made, tried to climb from 32 of them to saddles, and drove the bonds from 20 other starts, and found 14 paths, repeats included. A second learned potential made 163 further searches for saddles. 4 of the lowest paths were then tried in DFT. The record gives one that runs downhill from the gas if there is one, and otherwise the lowest, preferring those without side reactions. Each saddle has a negative curvature in DFT, and was followed down on both sides. A lower path, or another reaction altogether, may exist.", "zero_point_terms": "They are harmonic, from the vibrations of 19 atoms at and around the reacting bonds, with all the others held. Each is for r²SCAN+rVV10's own states, and needn't suit a method whose value is between others.", "warnings": "The optimiser's points go through the program's interface for dynamics, which can warn of a trajectory's energy whenever the search jumps to an unrelated structure. A real change of electronic state at a given structure shows against its single point, and is then listed as a doubt."}, "known_errors": ["This sort of step hasn't been checked against measurements. Where 17 of our saddles' energies from the gas were set against experiments, mostly for small molecules on silicon and metals, r²SCAN+rVV10 was off by 0.38 eV on average (70% of their mean size), and too low in 16. On the same structures the error was 0.30 eV (55%) in rev-vdW-DF2, 0.28 eV (51%) in RPBE.", "In 97 random steps of this kind, searched with one potential, a second search with twice the tries found a path more than 0.1 eV lower, or one with no barrier, in 16, where barriers averaged 0.9 eV. Three slower ones hadn't ended, and neither search can find a mechanism that wasn't among its routes.", "On our structures, mostly of non-metals, VASP's single points repeated 133 of r²SCAN+rVV10's barriers to 0.008 eV on average (1% of their mean size), and 159 reaction energies to 0.012 eV (1%). A finer k-mesh moved such values by under 0.01 eV on average (under 1%), and by 0.17 eV at most.", "Energies are electronic ones, extrapolated to no smearing, with no zero-point, thermal or entropy terms and no spin–orbit coupling. They hold for this slab and coverage, and the slab's size wasn't varied for this case."], "reacting_bonds": {"site_and_mechanism": "towards a Zn atom bonded to three O, with the In brought to an O atom bonded to four Zn", "bonds_to_form": ["C134–Zn120"], "bonds_to_break": ["In129–C134"], "pairs_that_the_search_drew_together": ["In129–O105"]}, "outcome": "One saddle was found on the path.", "values": [{"quantity": "barrier", "definition": "The energy of the saddle less that of the surface before the step.", "eV": {"r²SCAN+rVV10": 0.78, "HSE06-D3(BJ)": 0.87, "rev-vdW-DF2": 0.58, "RPBE": 0.36}, "agreement": "The slab's 3 methods with dispersion span 0.29 eV, or 37% of r²SCAN+rVV10's value.", "zero_point_term_to_add_eV": {"r²SCAN+rVV10": -0.02}}, {"quantity": "reaction energy", "definition": "The energy of the path's end less that of the surface before the step. It's negative where the step releases energy. The product is the minimum in which this path ends, and may not be the lowest.", "eV": {"r²SCAN+rVV10": 0.78, "HSE06-D3(BJ)": 0.87, "rev-vdW-DF2": 0.57, "RPBE": 0.33}, "agreement": "The slab's 3 methods with dispersion agree on the sign, and span 0.30 eV, or 38% of r²SCAN+rVV10's value. RPBE, without dispersion, has the same sign as r²SCAN+rVV10.", "zero_point_term_to_add_eV": {"r²SCAN+rVV10": -0.01}}, {"quantity": "reaction energy to the lowest product found", "definition": "The same equation's energy, to the lowest product of a separate search over sites and conformers, which a learned potential proposed and DFT relaxed. No path to that product was calculated. This case's series take this value. Its route or site, before it relaxed: towards a Zn atom bonded to three O, with the In brought to an O atom bonded to four Zn. In it O105 is bonded to Zn113, Zn119, Zn81 and In129; Zn120 is bonded to C134, O112, O106 and O128; In129 is bonded to O128, O122, C138 and O105; C134 is bonded to H135, H137, H136 and Zn120. It's the lower of the two in r²SCAN+rVV10, but in RPBE the product of the plain reaction energy lies lower.", "eV": {"r²SCAN+rVV10": 0.71, "HSE06-D3(BJ)": 0.79, "rev-vdW-DF2": 0.59, "RPBE": 0.4}, "agreement": "The slab's 3 methods with dispersion agree on the sign, and span 0.20 eV, or 28% of r²SCAN+rVV10's value. RPBE, without dispersion, has the same sign as r²SCAN+rVV10."}], "rate_constants": {"about": "log₁₀ of rates in s⁻¹ over one saddle at one site, by harmonic transition-state theory. Each takes its method's energies, and r²SCAN+rVV10's quantum vibrations of the atoms that the zero-point terms cover, with those under 50 cm⁻¹ raised to that. The spread is that of the methods with dispersion. It isn't the whole error, since tunnelling, other paths, anharmonic motion and the other atoms' entropy are left out. None is given where a barrier is too low for the theory, or from a molecule that the method binds by under 3kT. They haven't been checked against measurements, and aren't rates of growth or etching.", "tables": [{"of": "From the surface before the step over the saddle.", "rates": [{"celsius": 100, "log10_per_second": {"r²SCAN+rVV10": 3.1, "HSE06-D3(BJ)": 1.8, "rev-vdW-DF2": 5.7, "RPBE": 8.7}, "spread_in_decades": 3.9}, {"celsius": 200, "log10_per_second": {"r²SCAN+rVV10": 5.3, "HSE06-D3(BJ)": 4.3, "rev-vdW-DF2": 7.4, "RPBE": 9.8}, "spread_in_decades": 3.1}, {"celsius": 300, "log10_per_second": {"r²SCAN+rVV10": 6.8, "HSE06-D3(BJ)": 5.9, "rev-vdW-DF2": 8.5, "RPBE": 10.5}, "spread_in_decades": 2.6}, {"celsius": 400, "log10_per_second": {"r²SCAN+rVV10": 7.8, "HSE06-D3(BJ)": 7.1, "rev-vdW-DF2": 9.3, "RPBE": 10.9}, "spread_in_decades": 2.2}]}]}, "states": {"about": "All of these are r²SCAN+rVV10's, unless a key names another method. An atom's number is its place in the cell, and a bonded neighbour is any atom within about 1.3 times the sum of the covalent radii, which at a saddle can be a mere contact. Energies count from the surface before the step, with any arriving gas far away. An imaginary wavenumber is from DFT's curvature along a direction that the optimiser's model gave, so its size is a lower limit. A slab's gap and edges are those of the whole thin slab at its k-points, surface states and underside included, so they aren't the material's own. The dipole is the whole cell's, and is positive where its positive end is on top.", "in_order": [{"state": "the surface before the step", "is": "a minimum", "energy_eV": 0.0, "lengths_Å": {"C134–Zn120": 3.04, "In129–C134": 2.16, "In129–O105": 3.63}, "bonded_neighbours_Å": {"O105": "Zn119 1.91, Zn113 1.93, Zn98 1.96, Zn81 2.01", "Zn120": "O106 1.89, O112 1.90, O128 1.91", "In129": "C134 2.16, C138 2.16, O122 2.21, O128 2.27", "C134": "H135 1.09, H137 1.09, H136 1.10, In129 2.16"}, "bader_charges_e": {"O105": -1.28, "Zn120": 1.25, "In129": 1.44, "C134": -0.37}, "gap_eV": {"r²SCAN+rVV10": 1.25, "HSE06-D3(BJ)": 2.16}, "band_edges_from_the_vacuum_eV": {"r²SCAN+rVV10": {"highest_filled": -5.57, "lowest_empty": -4.32}, "HSE06-D3(BJ)": {"highest_filled": -6.09, "lowest_empty": -3.93}}, "dipole_e_Å": 0.21}, {"state": "the path's start", "is": "a minimum", "energy_eV": 0.0, "lengths_Å": {"C134–Zn120": 3.03, "In129–C134": 2.16, "In129–O105": 3.63}}, {"state": "the saddle", "is": "a saddle", "energy_eV": 0.78, "lengths_Å": {"C134–Zn120": 1.97, "In129–C134": 3.68, "In129–O105": 2.36}, "angles_deg": {"In129–C134–Zn120": 65}, "imaginary_wavenumber_per_cm": 30, "bonded_neighbours_Å": {"O105": "Zn113 1.91, Zn119 1.91, Zn98 2.07, In129 2.36", "Zn120": "C134 1.97, O106 2.02, O112 2.05, O128 2.09", "In129": "O128 2.10, O122 2.11, O105 2.36, C138 2.12", "C134": "H136 1.09, H137 1.09, H135 1.10, Zn120 1.97"}, "bader_charges_e": {"O105": -1.28, "Zn120": 1.1, "In129": 1.56, "C134": -0.34}, "gap_eV": {"r²SCAN+rVV10": 1.14, "HSE06-D3(BJ)": 1.96}, "dipole_e_Å": 0.08, "other_bonds_since_the_reactants": "Zn81–O105 parted"}, {"state": "the path's end", "is": "a minimum", "energy_eV": 0.78, "lengths_Å": {"C134–Zn120": 1.97, "In129–C134": 3.69, "In129–O105": 2.31}, "bonded_neighbours_Å": {"O105": "Zn113 1.90, Zn119 1.90, Zn98 2.08, In129 2.31", "Zn120": "C134 1.97, O106 2.02, O112 2.06, O128 2.08", "In129": "O128 2.11, O122 2.12, O105 2.31, C138 2.12", "C134": "H136 1.09, H137 1.09, H135 1.09, Zn120 1.97"}, "bader_charges_e": {"O105": -1.28, "Zn120": 1.09, "In129": 1.57, "C134": -0.35}, "gap_eV": {"r²SCAN+rVV10": 1.12, "HSE06-D3(BJ)": 1.94}, "dipole_e_Å": 0.07, "other_bonds_since_the_reactants": "Zn81–O105 parted"}]}, "structures": {"about": "Positions in Å of the reacting groups and the atoms that hold them, with the vacuum along +z. The slab is periodic in its plane, so two bonded atoms may be printed a cell apart. The minima and saddles are r²SCAN+rVV10's.", "the path's start": "Zn81 0.00 2.64 12.40; Zn98 0.06 -0.02 14.19; O105 -0.01 1.93 14.29; O106 0.09 -3.19 14.40; O112 -3.19 -3.20 14.39; Zn113 1.59 2.74 14.99; Zn119 -1.58 2.80 14.92; Zn120 -1.55 -2.45 15.00; O122 1.44 -0.69 15.39; O128 -1.50 -0.56 15.33; In129 -0.02 -0.44 17.04; C134 -0.86 -2.21 17.94; H135 -0.34 -2.48 18.86; H136 -0.79 -3.08 17.28; H137 -1.91 -2.00 18.16; C138 0.45 1.59 17.61", "the saddle": "Zn81 0.00 2.70 12.30; Zn98 0.01 -0.18 14.03; O105 0.00 1.71 14.88; O106 0.00 -3.13 14.41; O112 -3.15 -3.19 14.39; Zn113 1.59 2.76 14.97; Zn119 -1.59 2.76 14.97; Zn120 -1.57 -2.67 15.59; O122 1.45 -0.62 15.32; O128 -1.45 -0.61 15.30; In129 -0.01 0.13 16.64; C134 -1.80 -2.97 17.52; H135 -1.05 -2.44 18.13; H136 -1.70 -4.03 17.75; H137 -2.79 -2.64 17.85; C138 -0.02 0.80 18.65", "the path's end": "Zn81 0.00 2.72 12.23; Zn98 0.01 -0.18 14.07; O105 0.00 1.66 15.02; O106 0.00 -3.15 14.41; O112 -3.16 -3.21 14.38; Zn113 1.58 2.73 15.01; Zn119 -1.58 2.73 15.01; Zn120 -1.58 -2.70 15.59; O122 1.45 -0.66 15.33; O128 -1.46 -0.64 15.32; In129 -0.01 0.06 16.68; C134 -1.81 -3.05 17.51; H135 -1.06 -2.55 18.14; H136 -1.72 -4.13 17.71; H137 -2.80 -2.73 17.85; C138 -0.01 0.62 18.73"}, "run_times": ["search for the lowest product with the learned potential PET-MAD and D3(BJ), 2 runs (141 atoms): 388 to 792 s each on 16 vCPUs (AMD EPYC).", "first guesses at the step's saddles with the learned potential PET-MAD and D3(BJ), 2 runs (141 atoms): 357 to 471 s each on 16 vCPUs (Intel Xeon).", "relaxations with a learned potential, and not DFT, 2 runs (141 atoms): 42 to 59 s each on one shared H100.", "checks of the proposed structures with the learned potential PET-MAD and D3(BJ), 3 runs (141 atoms): 18 to 79 s each on 8 vCPUs (Intel Xeon).", "r²SCAN+rVV10 relaxation in our DFT code, with the learned potential PET-MAD choosing the steps, 10 runs (128 to 141 atoms): 57 to 383 s each on 16 vCPUs (AMD EPYC, Intel Xeon).", "r²SCAN+rVV10 single point in our DFT code, with a search for lower electronic states, 13 runs (128 to 141 atoms): 47 to 241 s each on 16 vCPUs (AMD EPYC, AMD EPYC 9755, Intel Xeon, Intel Xeon 6975P-C).", "r²SCAN+rVV10 relaxation of a molecule in our DFT code, with the learned potential PET-MAD choosing the steps (13 atoms): 21 s on 8 vCPUs (AMD EPYC).", "r²SCAN+rVV10 single point of a molecule in our DFT code, with a search for lower electronic states (13 atoms): 23 s on 8 vCPUs (AMD EPYC).", "search for the step's paths with the learned potential PET-MAD and D3(BJ) (141 atoms): 2,737 s on 16 vCPUs (Intel Xeon).", "searches for saddles and their ends with a learned potential, and not DFT, 3 runs (141 atoms): 39 to 309 s each on one shared H100.", "turning groups about their bonds, with no energies: 2 s on 4 vCPUs (AMD EPYC).", "r²SCAN+rVV10 search for saddles and their ends in our DFT code, with the learned potential PET-MAD choosing the steps (141 atoms): 2,339 s on 16 vCPUs (Intel Xeon).", "rev-vdW-DF2 single point in our DFT code, with a search for lower electronic states, 2 runs (141 atoms): 57 to 69 s each on 16 vCPUs (AMD EPYC, Intel Xeon).", "RPBE single point in our DFT code, with a search for lower electronic states, 2 runs (141 atoms): 48 to 64 s each on 16 vCPUs (AMD EPYC, Intel Xeon).", "HSE06-D3(BJ) single point in our DFT code, with a search for lower electronic states, 2 runs (141 atoms): 17 to 19 s each on one H100.", "ωB97M-V single point in our DFT code, with a search for lower electronic states (141 atoms): 32 s on one H100.", "rev-vdW-DF2 single points on 2 structures in our DFT code, with a search for lower electronic states (141 atoms): 184 s on 16 vCPUs (AMD EPYC 9755).", "RPBE single points on 2 structures in our DFT code, with a search for lower electronic states (141 atoms): 124 s on 16 vCPUs (Intel Xeon 6975P-C).", "HSE06-D3(BJ) single points on 2 structures in our DFT code, with a search for lower electronic states (141 atoms): 34 s on one H100.", "r²SCAN+rVV10 force constants by finite differences in our DFT code, 3 runs (141 atoms): 1,216 to 3,535 s each on 16 vCPUs (AMD EPYC, Intel Xeon)."]}